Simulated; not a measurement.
{"formula": "LaPd5P2", "space_group": "Immm", "property": "orbital make-up of the electronic states", "method": {"name": "r²SCAN, with Löwdin's projections of the states", "program": "our DFT code", "known_error": "In our tests on 61 crystals, our DFT code and VASP agreed within 0.05 eV on a centre and 1 point on a share nine times in ten, but another choice of orbitals often changes a share by 10 to 60% of itself, and typically moves a centre by 0.1 eV, or by 0.3 for an early metal's d and 0.7 for a metal's p."}, "notes": ["Our DFT code projects the states on free atoms' orbitals, made orthogonal by Löwdin's method, and our own script averages over energy, so counts and shares are approximate.", "A shell's centre is the mean energy of the middle 80% of its filled states, over all its element's atoms, and its marks are the means around their 10% and 90% points. Its count includes its share of the bonds, so a formally empty shell has one too.", "Energies are from the Fermi level, and states are counted down to −12 eV, or −17 for La 5d and P 3p. A shell may have gaps between its marks, so its centre is a mean and needn't be a level. Weight in a distant band can pull a mark far out, and the centre too.", "Densities of states are of both spins, and are converged to about 5%, except beside narrow peaks and in dips. Those at the Fermi level are averaged over about 0.1 eV, so beside a steep edge they take in its tail.", "The rest of the states lies in shells that aren't named, such as most elements' outer s, or in no orbital, as between the atoms. Most metals' empty p shells aren't projected on, so their neighbours' counts and shares take in part of that weight.", "The d shell of La is wide enough to take in part of the neighbours' states, so its weight in the filled states and at the Fermi level can be too high.", "The f shell of La is empty in the free atom, so its count is mixed in from other states, and its weight in the filled states and at the Fermi level depends much on the projection."], "structure": {"cell": {"a": 4.143, "b": 6.957, "c": 9.393}, "sites": [["La", "2a", 0, 0, 0], ["Pd", "2d", 0.5, 0, 0.5], ["Pd", "8l", 0, 0.197, 0.3447], ["P", "4j", 0.5, 0, 0.2537]], "relaxed_in": "r²SCAN", "starting_structure": "a calculated one from the Alexandria database"}, "values": {"filled_shells": {"La 5d": {"electrons_per_atom": 2.0, "centre_eV": -2.96, "lower_mark_eV": -7.7, "upper_mark_eV": -0.4}, "La 4f": {"electrons_per_atom": 0.2, "centre_eV": -2.31, "lower_mark_eV": -5.3, "upper_mark_eV": -0.3}, "Pd 4d": {"electrons_per_atom": 9.2, "centre_eV": -3.36, "lower_mark_eV": -5.5, "upper_mark_eV": -1.5}, "P 3p": {"electrons_per_atom": 3.6, "centre_eV": -4.7, "lower_mark_eV": -6.6, "upper_mark_eV": -0.7}}, "states_at_the_fermi_level_per_eV_per_atom": 0.48, "mean_states_per_eV_per_atom_in_ranges_from_the_fermi_level": {"−1.5 to 0 eV": 0.53, "−0.3 to 0 eV": 0.59, "0 to 0.3 eV": 0.48, "0 to 1.5 eV": 0.43}, "shares_at_the_fermi_level_percent": {"Pd 4d": 46, "P 3p": 25, "La 5d": 11, "La 4f": 2, "the rest": 15}, "states_at_the_fermi_level_per_eV_per_atom_of_its_element": {"La 5d": 0.43, "La 4f": 0.083, "Pd 4d": 0.35, "P 3p": 0.48}}, "ground_state": {"method": "r²SCAN", "program": "our DFT code", "energy_above_hull_meV_per_atom": 38, "magnetic_order": "none"}, "notes_on_the_results": {"notes": ["Within 1.5 eV of the Fermi level the density of states, per eV and atom and averaged over about 0.1 eV, is highest (0.65) at −0.25 eV. Within 1.5 eV of the Fermi level it is lowest (0.36) at +1.05 eV."]}, "run_times": {"this_property": ["Our DFT code, r²SCAN single point with density of states (8 atoms, 10×10×10 k-mesh, 18×18×18 k-mesh for the density of states): 39 s on 16 vCPUs (AMD EPYC)."]}}